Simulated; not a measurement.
{"formula": "Ba3Sc2Ge4O14", "space_group": "C2", "property": "large polarons", "method": {"name": "r²SCAN, by Fröhlich's model and Feynman's solution of it, from the band masses, the Born charges and the vibrations at Γ", "program": "dft", "known_error": "In our tests on six simple semiconductors and halides, the electrons' coupling lay within 20% of the value that follows from measurements in five (listed by Devreese, arXiv:cond-mat/0004497) and was half of it in CuCl (whose measured phonon we took from memory), and holes, edges of d or f bands and compounds of Pb, Bi or Po weren't tested."}, "notes": ["Masses are in electron masses, at the polar phonons' energy from each band edge, and α is the Fröhlich coupling. The model leaves out short-range forces, which can trap a carrier whatever its α.", "Here k is in the reciprocal vectors of the cell that is given.", "The remaining notes are on the crystal's structure and ground state.", "The gap in r²SCAN is typically 20 to 30% too narrow, by our tests."], "caution": "Some of these results are doubtful; see the notes after them.", "structure": {"cell": {"a": 15.1, "b": 8.331, "c": 5.438, "beta": 91.66}, "sites": [["Ba", "2a", 0, 0, 0], ["Ba", "4c", 0.209, 0.6665, 0.9862], ["Sc", "2a", 0, 0.4537, 0], ["Sc", "2b", 0, 0.6641, 0.5], ["Ge", "4c", 0.1258, 0.3338, 0.4705], ["Ge", "4c", 0.1683, 0.9588, 0.5112], ["O", "4c", 0.0612, 0.2683, 0.224], ["O", "4c", 0.0673, 0.6162, 0.199], ["O", "4c", 0.0881, 0.8417, 0.6478], ["O", "4c", 0.0917, 0.4733, 0.687], ["O", "4c", 0.1575, 0.156, 0.6421], ["O", "4c", 0.1746, 0.9543, 0.1981], ["O", "4c", 0.2288, 0.3985, 0.3406]], "relaxed_in": "r²SCAN", "starting_structure": "a guess, made by putting other elements into another crystal's structure, and relaxing or resizing it with learned potentials"}, "values": {"electron_frohlich_coupling": 2.52, "electron_polaron_binding_meV": 135, "electron_polaron_mass_m_e": 0.77, "hole_frohlich_coupling": 13.9, "hole_polaron_binding_meV": null, "hole_polaron_mass_m_e": null, "mean_longitudinal_polar_phonon_meV": 52}, "ground_state": {"method": "r²SCAN", "program": "dft", "energy_above_hull_meV_per_atom": 1, "magnetic_order": "none"}, "notes_on_the_results": {"notes": ["ε∞ is 3.39 and ε₀ is 12.5, and 1/ε∞ − 1/ε₀, as a mean over directions, is 0.214. The longitudinal polar modes that screen most lie between 15 and 103 meV. One mean stands for them only roughly.", "Electrons, at Γ: the conductivity mass is 0.47, and α uses ⟨√m⟩² = 0.47. Summed over the polar modes, α is 2.52, and with a mean phonon of 52 meV the length √(ħ/2mω) is 12.5 Å. The polaron is bound by 135 meV, and its mass is 0.77.", "Holes, at a point near k = (0, 0.42, 0): the conductivity mass is 12, and α uses ⟨√m⟩² = 14. Summed over the polar modes, α is 13.87, and with a mean phonon of 52 meV the length √(ħ/2mω) is 2.3 Å. The polaron is bound by 1210 meV, and its mass is 10000. By direction and band, the masses run from about 9.6 to 39 or more, so one mass stands for them only roughly. The polaron's binding and mass count as no value, since so strongly coupled a carrier may well trap itself and hop, which a large polaron's model doesn't describe."]}, "run_times": {"this_property": ["r²SCAN DFPT Γ-point phonons, permittivity and Born charges with their ground state (23 atoms, 30 k-points, further k-points of its own for the field's response): 1.7 min on 16 vCPUs (Intel Xeon).", "r²SCAN single point with band energies, 2 runs (23 atoms, 30 k-points): 48 s (bands at 105 k-points) and 68 s (bands at 196 k-points) on 16 vCPUs (Intel Xeon).", "r²SCAN single point with band energies (23 atoms, 30 k-points, bands at 1 k-point): 26 s on 4 vCPUs (Intel Xeon).", "Together these used 60 vCPU-minutes."]}}